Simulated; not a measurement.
{"step": "IrO(hfac)* → Ir(hfac)* + O*", "abbreviations": {"hfac": "hexafluoroacetylacetonate, C5HO2F6"}, "face": "Ir(111)", "about": "Part of a network of reactions for the thermal atomic layer deposition of Ir on itself. The slab was cut from the crystal at rev-vdW-DF2's lattice (a = 3.859 Å), and is 11.1 Å thick, with its lowest 67% of atoms held. In rev-vdW-DF2's tests of this slab with Cl, CO and an adatom, a finer k-mesh than the energies' moved an energy of adsorption by up to 0.02 eV (1.0%), a wider cell (where the site was the same) by 0.05 eV (2.3%), and more held layers by 0.06 eV (2.9%), where the percentages are of those energies' mean size.", "method": "Plane-wave PAW DFT in our DFT code. rev-vdW-DF2 made the structures and vibrations, from starts that learned potentials proposed, and r²SCAN+rVV10, optB88-vdW and RPBE are single points on those structures. optB88-vdW is close kin to rev-vdW-DF2, so their agreement shows little, and RPBE has no dispersion, so it binds large fragments too weakly. A star marks what is adsorbed. Each fragment is alone in its cell on a clean face, where a film that grows is crowded and rough. Energies are electronic, with no zero-point energy unless they say so. The slab is Ir150, with its lowest 100 atoms held, in a cell of 1.61 nm² by 30 Å, with a dipole correction. Its k-mesh is 2×2 shifted for structures and 3×3 shifted for energies, which are extrapolated from a Gaussian smearing of 0.2 eV. Each energy had a search for lower electronic states. rev-vdW-DF2's also tested for a magnet, and the other methods have spin only where it found one. Wavenumbers are with the slab held still, so by the reduced mass the stretch of a bond to one of its atoms is too low, by up to about half where that atom is much the lighter. Reactants and products are each at their lowest found, and apart, from runs that aren't among those timed here. Atoms count as bonded within 1.22 times the sum of their covalent radii plus 0.1 Å, and hollows of different stacking aren't told apart.", "search": "The learned potential PET-MAD began 18 scans and 40 guesses with the bonds half made, and refined the lowest, which it also tried at 24 other places. Another learned potential climbed from 32 copies of the lowest tops. DFT tried 3 of the lowest paths, and a lower one may exist. Moves between sites and conformers are taken to be faster than the step. One calculator jumped between all these structures, which is the likely cause of any warning on its trajectory's energy.", "known_errors": ["Against 15 barriers of small molecules on Ru, Rh, Ir and NiAl, derived from measurements (three are those of functionals that match molecular beams, one of them RPBE), the mean absolute error was 0.41 eV (46% of the mean size) in rev-vdW-DF2, 0.50 (55%) in r²SCAN+rVV10, 0.35 (39%) in optB88-vdW and 0.16 (18%) in RPBE. On average rev-vdW-DF2 put the 7 from the gas 0.56 eV (77%) too low, the 5 splittings on the surface 0.29 eV (31%) too low and the 3 recombinations 0.28 eV (22%) too high. In rev-vdW-DF2, 29 differences between them of over 0.2 eV (0.87 on average) were 58% off, and 86% had the right sign. So rev-vdW-DF2 missed our pass mark (0.2 eV and 25%, with differences under 50% off and 85% right in sign). RPBE met it. Trends between faces are barely tested. No measured case had a halogen, a precursor or a large ligand, or was on Mo or a silicide.", "In all 26 whole reactions that were checked against tabulated enthalpies (of metal halides, carbonyls and RuO₄), all four methods put the way from the gaseous precursor to the film too far uphill, by a mean 1.6 to 1.9 eV a molecule (47% to 57% of the mean size). Their spread doesn't show this error, and how it's shared among the steps is unknown.", "A random 162 steps were searched again on PET-MAD alone, about three times as hard and from another seed. In rev-vdW-DF2 its top was over 0.1 eV lower (about 14% of a typical barrier) in 24, and that much higher in 11. Only 10 of the lower ones were converged saddles that lead to the products, and those were at most 0.5 eV lower.", "As a test of the program alone, VASP made r²SCAN+rVV10 single points on the same structures for 1099 steps of smaller fragments without spin. Its barriers differed from our DFT code's by a mean 0.004 eV (0.6% of their mean size), and by at most 0.03."], "outcome": "The top is a saddle that was converged on DFT's forces, with a negative curvature along its mode. DFT relaxations from its two sides gave the structures before and after it. Those could stop at 0.05 eV/Å, so either may be a shelf and no true minimum.", "top_above_the_reactants_eV": {"rev-vdW-DF2": 0.68, "r²SCAN+rVV10": 1.03, "optB88-vdW": 0.63, "RPBE": -0.73, "range": "1.76 eV, 229% of their mean size (0.40 eV without RPBE)"}, "reaction_energy_eV": {"rev-vdW-DF2": -0.03, "r²SCAN+rVV10": 0.26, "optB88-vdW": -0.08, "RPBE": -1.52, "range": "1.78 eV, 377% of their mean size (0.34 eV without RPBE)", "signs": "differ"}, "rates": {"about": "By transition-state theory, at kT/h over the highest in free energy of the top and the two sides, with no tunnelling, diffusion or count of equivalent paths. Where two fragments meet, a constant is per site, and is to be multiplied by both coverages. The adsorbate's atoms vibrate harmonically on a rigid slab, with imaginary modes and those under 50 cm⁻¹ raised to that, which understates the entropy of what is loosely bound.", "°C": [200, 300, 400], "forward": {"rev-vdW-DF2_zero_point_change_to_the_top_eV": 0.02, "rev-vdW-DF2_prefactor_over_the_top_at_300_°C_per_s": "2.1e+14", "log10_rate_constant_per_s": {"rev-vdW-DF2": [6.7, 8.1, 9.1], "r²SCAN+rVV10": [3.0, 5.1, 6.5], "optB88-vdW": [7.4, 8.6, 9.5], "RPBE": [13.0, 13.1, 13.1], "range": [10.0, 8.0, 6.6], "range_without_RPBE": [4.4, 3.5, 3.0]}}, "backward": {"rev-vdW-DF2_zero_point_change_to_the_top_eV": -0.02, "rev-vdW-DF2_prefactor_over_the_top_at_300_°C_per_s": "5.4e+12", "log10_rate_constant_per_s": {"rev-vdW-DF2": [5.3, 6.6, 7.6], "r²SCAN+rVV10": [4.7, 6.1, 7.1], "optB88-vdW": [5.4, 6.7, 7.6], "RPBE": [-4.3, -1.5, 0.5], "range": [9.7, 8.2, 7.1], "range_without_RPBE": [0.7, 0.6, 0.5]}}}, "in_rev-vdW-DF2": {"apart": {"IrO(hfac)*": "Ir to 3 Ir; O to 1 Ir (×3); C to 1 Ir (×3)", "Ir(hfac)*": "Ir to 3 Ir", "O*": "O to 3 Ir"}, "along_the_path": {"before": {"eV_against_the_top_on_the_structures_mesh": -0.31, "parting_Ir1–O2_Å": 2.0, "bonded": "Ir to 3 Ir; O to 2 Ir"}, "top": {"eV_against_the_top_on_the_structures_mesh": 0.0, "parting_Ir1–O2_Å": 2.47, "bonded": "Ir to 3 Ir; O to 2 Ir"}, "after": {"eV_against_the_top_on_the_structures_mesh": -0.44, "parting_Ir1–O2_Å": 3.63, "bonded": "Ir to 4 Ir; O to 3 Ir"}}, "at_the_top": {"bonds_to_the_slab_Å": {"Ir1–Ir(s)": [2.46, 2.5, 2.6], "O2–Ir(s)": [2.01, 2.02]}, "own_bonds_Å": {"Ir1–O3": 2.04, "O3–C4": 1.28, "C4–C5": 1.39, "C5–C7": 1.4, "Ir1–O8": 2.04, "C7–O8": 1.28, "C7–C9": 1.54, "C9–F10": 1.35, "C9–F11": 1.35, "C9–F12": 1.35, "C4–C13": 1.54, "C13–F14": 1.35, "C13–F15": 1.35, "C13–F16": 1.35}, "bader_charge_e": -0.66, "bader_charges_e": {"Ir1": 0.64, "O2": -0.74, "O3": -1.03, "C4": 0.77, "C5": 0.0, "C7": 0.78, "O8": -1.03, "C9": 1.78, "F10": -0.62, "F11": -0.61, "F12": -0.62, "C13": 1.78, "F14": -0.62, "F15": -0.61, "F16": -0.61}, "work_function_eV": {"clean": 5.75, "with_it": 5.53}, "d_band_centre_of_the_bonded_atoms_when_clean_eV": -2.13, "largest_move_of_a_slab_atom_Å": 0.16, "wavenumbers_cm-1": "139i 17 18 18 22 26 70 73 85 99 105 126 147 173 193 244 252 257 315 323 342 380 487 494 500 502 509 577 583 659 689 719 735 798 822 928 1076 1098 1104 1119 1128 1148 1201 1281 1403 1520 1523 3159", "structure_Å": "Ir1 0.00 0.00 1.94; O2 2.43 0.20 1.55; O3 0.59 -1.06 3.58; C4 0.03 -1.04 4.74; C5 -1.04 -0.25 5.15; H6 -1.41 -0.37 6.17; C7 -1.64 0.69 4.33; O8 -1.35 0.97 3.11; C9 -2.80 1.56 4.85; F10 -3.17 1.21 6.10; F11 -2.43 2.86 4.87; F12 -3.87 1.45 4.05; C13 0.69 -2.02 5.72; F14 0.08 -2.02 6.93; F15 0.64 -3.27 5.23; F16 1.99 -1.69 5.90; Ir(s) -1.28 -0.94 0.06; Ir(s) 1.59 -0.97 0.12; Ir(s) 0.12 1.61 0.04; Ir(s) 2.90 1.48 0.08"}}, "notes": ["Whatever has over nine atoms other than H is in a wider cell than the rest. Each energy is taken against its own cell's clean slab.", "In RPBE the top lies below the reactants or the products, so the barrier is only the rise to the higher of those."], "run_times": ["a search for a fragment's poses with the learned potential PET-MAD (166 atoms): 1,118 s on 16 vCPUs (AMD EPYC).", "a search for a step's saddles with the learned potential PET-MAD (166 atoms): 3,354 s on 16 vCPUs (Intel Xeon).", "rev-vdW-DF2 search for a saddle and its ends in our DFT code, with the learned potential PET-MAD choosing the steps (166 atoms): 18,407 s on 16 vCPUs (Intel Xeon).", "rev-vdW-DF2 relaxation of a slab in our DFT code (150 atoms): 177 s on 16 vCPUs (AMD EPYC).", "a run of our DFT code that needed more memory, 2 runs (150 to 166 atoms): 260 to 492 s each on 16 vCPUs (AMD EPYC).", "rev-vdW-DF2 single point on a slab in our DFT code, with a search for lower electronic states, 2 runs (150 to 166 atoms): 962 to 1,568 s each on 32 vCPUs (AMD EPYC, Intel Xeon).", "r²SCAN+rVV10 single point on a slab in our DFT code, with a search for lower electronic states, 2 runs (150 to 166 atoms): 475 to 3,019 s each on 16 vCPUs (AMD EPYC, Intel Xeon).", "optB88-vdW single point on a slab in our DFT code, with a search for lower electronic states, 2 runs (150 to 166 atoms): 189 to 1,036 s each on 16 vCPUs (AMD EPYC, Intel Xeon).", "RPBE single point on a slab in our DFT code, with a search for lower electronic states, 2 runs (150 to 166 atoms): 123 to 197 s each on 16 vCPUs (AMD EPYC).", "rev-vdW-DF2 single point on a slab in our DFT code, with a search for lower electronic states (150 atoms): 111 s on 16 vCPUs (AMD EPYC).", "searches for saddles and their ends with a learned potential, and not DFT (166 atoms): 30 s on one shared H100.", "rev-vdW-DF2 force constants of an adsorbate by finite differences in our DFT code, 3 runs (166 atoms): 1,855 to 3,055 s each on 16 vCPUs (AMD EPYC, Intel Xeon)."]}